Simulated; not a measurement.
{"formula": "SrRhIrGa2", "space_group": "I-4m2", "property": "surface energy and work function", "of": {"face": "(1 0 3)", "terminations": ["Rh, with Ga at 0.42 Å beneath it as cut", "Ir, with Ga at 0.42 Å beneath it as cut"]}, "method": {"name": "r²SCAN on a slab", "program": "dft", "known_error": "In our r²SCAN tests, work functions were 0.2 eV too low on average and up to 0.7 (37 faces of 16 crystals), and five elements' mean surface energies within 21% of measurement; compounds' are untested."}, "notes": ["The surface stress is rough: in our test on one face of a metal, it went from 0.8 to 1.9 N/m with the mesh and the thickness.", "The cut breaks 11.1 Sr–Ga (3.37 Å), 8.3 Sr–Ir (3.34 Å), 8.3 Sr–Rh (3.34 Å), 5.6 Rh–Ir (3.08 Å), 2.8 Ga–Ga (2.76 Å), 2.8 Ir–Ga (2.46 Å) and 2.8 Rh–Ga (2.46 Å) bonds per nm², for the two new faces together.", "The slab's two sides differ, so its energy and stress are their means, and any pair of numbers is in the order of the terminations.", "The slab is bare and stoichiometric. A learned potential (PET-OMat) chose its cut and starting positions, from which r²SCAN relaxed it, with its middle held. A reconstruction may have been missed, and no other thickness was tried.", "The values leave out spin–orbit coupling."], "values": {"mean_surface_energy_J_per_m2": 1.31, "work_function_eV": [4.04, 4.17], "mean_tensile_surface_stress_averaged_over_directions_N_per_m": 0.4, "outer_atoms_move_out_from_slab_middle_A": [{"Rh": -0.22}, {"Ir": -0.31}]}, "structure": {"cell": {"a": 4.354, "c": 10.125}, "sites": [["Sr", "2a", 0, 0, 0], ["Rh", "2c", 0, 0.5, 0.25], ["Ir", "2d", 0, 0.5, 0.75], ["Ga", "4e", 0, 0, 0.3636]], "relaxed_in": "r²SCAN", "starting_structure": "a calculated one from the Alexandria database", "slab": {"atoms": 30, "thickness_A": 16.0, "surface_cell": {"a": 4.35, "b": 8.55, "gamma": 104.8}}}, "ground_state": {"method": "r²SCAN", "program": "dft", "energy_above_hull_meV_per_atom": 13, "magnetic_order": "none"}, "run_times": {"this_property": ["The learned potential PET-OMat, first guess at the structure, which DFT may not use (5 atoms): 9 s on 4 vCPUs (Intel Xeon).", "The learned potential PET-OMat, screening and relaxations of candidate slabs, 3 runs (at most 112 atoms): from 30 s (1 face) to 3.2 min (12 faces) on 16 vCPUs (AMD EPYC), summing to 4.4 min.", "r²SCAN relaxation in a fixed cell, 4 runs (cell with vacuum): from 38 s (15 atoms, 81 k-points, 5 steps) to 2.6 min (30 atoms, 45 k-points, 6 steps) on 16 vCPUs (Intel Xeon), summing to 5.7 min.", "r²SCAN single point, 5 runs: from 24 s (15 atoms, 169 k-points, cell with vacuum) to 3.9 min (30 atoms, 91 k-points, cell with vacuum) on 16 vCPUs, summing to 7.6 min.", "r²SCAN single point, 3 runs (5 atoms): from 25 s (13×13×13 k-mesh) to 2.3 min (2,275 k-points) on 4 vCPUs (Intel Xeon), summing to 4.1 min.", "Together these used 5.0 vCPU-hours.", "These runs were for 4 cuts of its faces together."]}}